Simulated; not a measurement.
{"guest": "Ru", "face": "γ-TiAl(110)", "about": "Ru in place of Ti, from the face inwards. That bears on whether it gathers at the face of a growing film of TiAl, or is buried in it. The face was cut from the crystal with a = 2.81, c = 4.06 Å, with Al outermost. Its indices are those of the usual four-atom cell, whose a is √2 times that one. In r²SCAN+rVV10 a thinner clean slab has a lower magnetic state, which isn't used.", "method": "Plane-wave PAW DFT in VASP 6.6.1, with its usual datasets at 450 eV. rev-vdW-DF2 made the structures, from the proposals of the learned potential PET-MAD. RPBE, BEEF-vdW and r²SCAN+rVV10 are single points on those, with all lengths scaled to each one's own lattice. The face is an ideal one, in a small cell with no other defect, and energies are electronic unless they say otherwise. The slab is Al30Ti24, 11.2 Å thick with its lowest 18 atoms held, in a cell of 0.68 nm² by 24.7 Å. Its k-mesh is 3×3 for structures and 4×4 shifted for energies, which are extrapolated from a Gaussian smearing of 0.2 eV, and have a dipole correction. The slab's runs have no spin, and each state was tested for a magnet from one start in rev-vdW-DF2. Against rev-vdW-DF2's, lengths are +1.2% in RPBE, +0.4% in BEEF-vdW, +0.0% in r²SCAN+rVV10. The guest is counted from solid Ru, and the atom that it replaces from solid Ti, which needn't be in equilibrium with this compound.", "search": "One Ti atom was replaced in each of 2 of its planes. At each site, PET-MAD relaxed 32 starts up to 1.5 Å off the site, and DFT the lowest one or two that stayed within 2.4 Å of it and left the other atoms on theirs. Any structure in which whole planes of the film had slid was set aside, even if lower, since these values are for the unfaulted film. The guest may be lower between the atoms, on top of the face, or where a neighbour has filled the site, none of which is sought here, and nor is any barrier.", "known_errors": ["Our check against measurements, mostly quoted ones, had only lone atoms in pure metals, with no halogen and only two on a lattice site. It added the interstitials' zero-point energies. For the deepest H's energy against the enthalpy of solution in the bulk, in 14 cases (H), rev-vdW-DF2 was off by a mean 0.11 eV (24% of their mean size), and by 21% in the changes between them, which met our mark. The first figure is 42% in RPBE, 52% in BEEF-vdW and 23% in r²SCAN+rVV10. For the face's state against the deepest, beside the enthalpy of segregation, in 15 cases (C, S, Si and H), rev-vdW-DF2 was off by a mean 0.29 eV (23% of their mean size), and by 56% in the changes between them, which missed our mark. The first figure is 25% in RPBE, 25% in BEEF-vdW and 30% in r²SCAN+rVV10. Those on a lattice site were off by 0.70 eV (50%) and 0.75 eV (79%), against measurements that we had marked beforehand as weak.", "In random samples, the differences between a case's states and tops moved by a mean 0.01 eV (1% of their mean size) and at most 0.10 eV, in 174 cases, with two more k-points each way in rev-vdW-DF2. Lone atoms' formation energies then moved by a mean 0.01 eV (1% of their mean size) and at most 0.14 eV, in 171 cases. The Bader charges' grid wasn't tested.", "Our DFT code, a second code with its own datasets, differed on the energies between states and tops by a mean 0.02 eV (1% of their mean size) and at most 0.14 eV, in 122 cases, and in r²SCAN+rVV10 by a mean 0.02 eV (1% of their mean size) and at most 0.15 eV, in 122 cases. It didn't repeat the formation energies.", "On lattice sites, a larger slab moved those differences in rev-vdW-DF2 by a mean 0.11 eV (13% of their mean size) and at most 0.53 eV, in 18 cases, and the formation energies by a mean 0.09 eV (5% of their mean size) and at most 0.59 eV, in 20 cases.", "Between the atoms, a larger slab moved those differences in rev-vdW-DF2 by a mean 0.08 eV (4% of their mean size) and at most 0.37 eV, in 9 cases, and the formation energies by a mean 0.05 eV (4% of their mean size) and at most 0.20 eV, in 9 cases.", "With three times the starts, on the same potential, 1 of 119 states and 1 of 15 tops were new or over 0.05 eV lower."], "sites": [{"site_under_the_outermost_atoms_Å": 1.3, "the_guest_lies": "in the site", "formation_energy_eV": {"rev-vdW-DF2": -0.41, "RPBE": -0.47, "BEEF-vdW": -0.49, "r²SCAN+rVV10": -0.47, "range": "0.08 eV, 17% of their mean size", "signs": "agree"}, "energy_over_that_at_4.2_Å_eV": {"rev-vdW-DF2": -0.44, "RPBE": -0.45, "BEEF-vdW": -0.46, "r²SCAN+rVV10": -0.48, "range": "0.04 eV, 9% of their mean size", "signs": "agree"}, "in_rev-vdW-DF2": {"move_off_the_site_Å": 0.14, "height_over_the_clean_face's_outermost_atoms_Å": -1.45, "nearest_neighbours_Å": {"Ti": [2.63, 2.78, 2.78], "Al": [2.7, 2.7, 2.73, 2.73, 2.77, 2.77, 2.79, 2.79]}, "bader_charge_e": -2.31, "largest_move_of_a_film_atom_Å": 0.16, "it_and_its_neighbours_Å": "Ru 0.00 0.00 -1.45; Ti 0.00 0.00 -4.08; Al 2.25 -0.60 -0.08; Al -2.25 0.60 -0.08; Al 1.40 1.90 -0.09; Al -1.40 -1.90 -0.09; Al 2.38 -0.63 -2.74; Al -2.38 0.63 -2.74; Ti -0.92 2.62 -1.42; Ti 0.92 -2.62 -1.42; Al -1.49 -1.98 -2.73; Al 1.49 1.98 -2.73"}}, {"site_under_the_outermost_atoms_Å": 4.2, "the_guest_lies": "in the site", "formation_energy_eV": {"rev-vdW-DF2": 0.04, "RPBE": -0.02, "BEEF-vdW": -0.04, "r²SCAN+rVV10": 0.01, "range": "0.08 eV, of values near zero", "signs": "differ"}, "in_rev-vdW-DF2": {"move_off_the_site_Å": 0.0, "height_over_the_clean_face's_outermost_atoms_Å": -4.16, "nearest_neighbours_Å": {"Ti": [2.74, 2.76, 2.77, 2.77], "Al": [2.78, 2.78, 2.79, 2.79, 2.8, 2.8, 2.81, 2.81]}, "bader_charge_e": -2.1, "largest_move_of_a_film_atom_Å": 0.1, "it_and_its_neighbours_Å": "Ru 0.00 0.00 -4.16; Ti 0.00 0.00 -6.90; Ti 0.00 0.00 -1.40; Ti 0.92 -2.61 -4.19; Ti -0.93 2.61 -4.19; Al 2.35 -0.63 -2.81; Al -2.35 0.63 -2.81; Al 1.46 1.96 -2.81; Al -1.46 -1.96 -2.81; Al 2.35 -0.63 -5.54; Al -2.35 0.63 -5.54; Al 1.46 1.96 -5.53; Al -1.47 -1.96 -5.53"}}], "run_times": ["rev-vdW-DF2 single points on a crystal at several volumes in VASP, 3 runs (2 atoms): 267 to 539 s each on 16 vCPUs (AMD EPYC, Intel Xeon).", "RPBE single points on a crystal at several volumes in VASP, 3 runs (2 atoms): 44 to 63 s each on 16 vCPUs (AMD EPYC).", "BEEF-vdW single points on a crystal at several volumes in VASP, 3 runs (2 atoms): 256 to 542 s each on 16 vCPUs (AMD EPYC, Intel Xeon).", "r²SCAN+rVV10 single points on a crystal at several volumes in VASP, 3 runs (2 atoms): 132 to 160 s each on 16 vCPUs (AMD EPYC).", "a search with the learned potential PET-MAD, 3 runs (54 atoms): 42 to 83 s each on 16 vCPUs (AMD EPYC).", "rev-vdW-DF2 relaxation of a slab in VASP, with the learned potential PET-MAD choosing the steps, 4 runs (54 atoms): 562 to 986 s each on 16 vCPUs (AMD EPYC, Intel Xeon).", "rev-vdW-DF2 single point on a slab in VASP, with Bader's charges by critic2, 3 runs (54 atoms): 468 to 708 s each on 16 vCPUs (AMD EPYC, Intel Xeon).", "RPBE, BEEF-vdW and r²SCAN+rVV10 single points on a slab in VASP, 3 runs (54 atoms): 2,292 to 4,224 s each on 16 vCPUs (AMD EPYC).", "rev-vdW-DF2 test for spin in VASP, 3 runs (54 atoms): 1,442 to 2,735 s each on 16 vCPUs (AMD EPYC, Intel Xeon)."]}